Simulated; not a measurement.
{"formula": "Ti2RuCu", "space_group": "P4/mmm", "property": "electric field gradients and quadrupole couplings", "method": {"name": "r²SCAN", "program": "dft", "known_error": "In our tests on 74 crystals, 83 quadrupole couplings of various elements lay typically 10% from the measured ones, and within 25% four times in five, though small ones can be far off."}, "notes": ["The gradients are for atoms at rest. Vzz is the tensor's principal value of largest size. A coupling is the size of eQVzz/h, for the isotope's tabulated quadrupole moment Q (Stone, IAEA, INDC(NDS)-0833, 2021)."], "caution": "Some of these results are doubtful; see the notes after them.", "values": {"sites": {"Ti": {"Vzz_1e21_V_per_m2": 0.07, "asymmetry": 0.0, "isotope": "49Ti", "quadrupole_coupling_size_MHz": 0.421, "highest_NQR_line_MHz": 0.09}, "Ru": {"Vzz_1e21_V_per_m2": 2.07, "asymmetry": 0.0, "isotope": "101Ru", "quadrupole_coupling_size_MHz": 23.1, "highest_NQR_line_MHz": 6.92}, "Cu": {"Vzz_1e21_V_per_m2": 1.19, "asymmetry": 0.0, "Vzz_axis": "along c", "isotope": "63Cu", "quadrupole_coupling_size_MHz": 6.34, "highest_NQR_line_MHz": 3.17}}}, "structure": {"cell": {"a": 3.076, "c": 6.056}, "sites": [["Ti", "2g", 0, 0, 0.2492], ["Ru", "1c", 0.5, 0.5, 0], ["Cu", "1d", 0.5, 0.5, 0.5]], "relaxed_in": "r²SCAN", "starting_structure": "a calculated one from the Alexandria database"}, "ground_state": {"method": "r²SCAN", "program": "dft", "energy_above_hull_meV_per_atom": 64, "magnetic_order": "none"}, "notes_on_the_results": {"notes": ["By Löwdin's projections, Cu's d orbitals hold 9.64 electrons, and dxy + dx²−y² − (dxz + dyz)/2 − dz² is +0.01, with z along the axis of Vzz. These counts move charge from anions to cations, so they compare only between sites with like neighbours, and to about 0.03 electron. A positive imbalance makes Vzz more positive, but uneven p orbitals, which aren't counted, often outweigh it.", "At Ti and Ru, a coarser mesh of k-points may change the gradient by up to a quarter, or by 0.04 × 10²¹ V/m² where it is small."]}, "run_times": {"this_property": ["r²SCAN single point with electric field gradients (4 atoms, 16,848 k-points): 18 s on 16 vCPUs (AMD EPYC).", "r²SCAN single point with electric field gradients (4 atoms, 7,056 k-points): 32 s on 4 vCPUs (AMD EPYC).", "r²SCAN single point (4 atoms, 3,584 k-points): 25 s on 4 vCPUs (Intel Xeon).", "Together these used 8.6 vCPU-minutes."]}}